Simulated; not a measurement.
{"formula": "AgZnRuF6", "space_group": "P-31c", "property": "orbital make-up of the electronic states", "method": {"name": "r²SCAN, with Löwdin's projections of the states", "program": "our DFT code", "known_error": "In our tests on 61 crystals, our DFT code and VASP agreed within 0.05 eV on a centre and 1 point on a share nine times in ten, but another choice of orbitals often changes a share by 10 to 60% of itself, and typically moves a centre by 0.1 eV, or by 0.3 for an early metal's d and 0.7 for a metal's p."}, "notes": ["Our DFT code projects the states on free atoms' orbitals, made orthogonal by Löwdin's method, and our own script averages over energy, so counts and shares are approximate.", "The remaining notes are on the crystal's structure and ground state.", "r²SCAN can choose the wrong magnetic order, or give one to a crystal that really has none."], "caution": "The crystal's structure or ground state is in some doubt; see the notes after the results.", "values": {"filled_shells": null, "shares_of_the_band_edges_percent": null}, "structure": {"cell": {"a": 5.374, "c": 10.236}, "sites": [["Ag", "2b", 0, 0, 0], ["Zn", "2c", "1/3", "2/3", 0.25], ["Ru", "2d", "2/3", "1/3", 0.25], ["F", "12i", 0.0048, 0.3593, 0.6473]], "relaxed_in": "r²SCAN", "starting_structure": "a calculated one from the Alexandria database"}, "ground_state": {"method": "r²SCAN", "program": "our DFT code", "energy_above_hull_meV_per_atom": 54, "magnetic_order": "antiferromagnetic", "kind_of_order_is_decided_in_this_method": false}, "notes_on_the_results": {"notes": ["A run for this analysis departs from the ground state's: the bands overlap by at least 0.01 eV where they had a gap of 0.81, though this report still divides filled states from empty ones at the valence-band top. So one of the two isn't converged, or they are in different states. For that reason its figures, which follow, don't count as the crystal's values. Filled states per atom, of the shells that this analysis covers, with their centre, and in brackets their mean energies around the 10% and the 90% mark: Ag 4d, 9.9 electrons at −1.98 eV (−3.08 to −1.48); Zn 3d, 10.0 electrons at −6.00 eV (−7.56 to −3.94); Ru 4d, 6.4 electrons at −2.34 eV (−7.47 to −0.09); F 2p, 5.7 electrons at −5.88 eV (−7.57 to −3.88). Energies are from the valence-band top, and states are counted down to −12 eV, or −17 for Zn 3d. A shell may have gaps between its marks, and a little weight in a distant band can pull either one far out.", "A run for this analysis departs from the ground state's: the bands overlap by at least 0.01 eV where they had a gap of 0.81, though this report still divides filled states from empty ones at the valence-band top. So one of the two isn't converged, or they are in different states. For that reason its figures, which follow, don't count as the crystal's values. States within 0.3 eV of the valence-band top: 81% Ru 4d, 15% F 2p and 2% Ag 4d. The highest filled state itself is 78% Ru 4d, 18% F 2p and 3% Ag 4d. States within 0.3 eV of the conduction-band bottom: 78% Ru 4d, 17% F 2p and 3% Ag 4d. The lowest empty state itself is 78% Ru 4d, 17% F 2p and 3% Ag 4d. The analysis covers only Ag 4d, Zn 3d, Ru 4d and F 2p, so any other shell, such as the s of Ag, Zn and Ru, counts among the other orbitals, however large its part.", "The remaining notes are on the crystal's structure and ground state.", "The magnetic order is undecided, since the states that were compared may fill their orbitals differently.", "Without a U, the gap in r²SCAN of a compound with moments on an open d shell can be several times too narrow.", "The ground state leaves out spin–orbit coupling, which is strong on Ru, and can change or remove the moments, and with them the order and any gap."]}, "run_times": {"this_property": ["Our DFT code, r²SCAN single point with density of states, 2 runs (18 atoms, 864-point k-mesh for the density of states, spin-polarised): 3.6 min (147 k-points) and 5.4 min (324 k-points) on 16 vCPUs (AMD EPYC)."]}}